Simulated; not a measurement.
{"formula": "Ca3MgAl3Ge2", "space_group": "P-62m", "property": "orbital make-up of the electronic states", "method": {"name": "r²SCAN, with Löwdin's projections of the states", "program": "our DFT code", "known_error": "In our tests on 61 crystals, our DFT code and VASP agreed within 0.05 eV on a centre and 1 point on a share nine times in ten, but another choice of orbitals often changes a share by 10 to 60% of itself, and typically moves a centre by 0.1 eV, or by 0.3 for an early metal's d and 0.7 for a metal's p."}, "notes": ["Our DFT code projects the states on free atoms' orbitals, made orthogonal by Löwdin's method, and our own script averages over energy, so counts and shares are approximate.", "A shell's centre is the mean energy of the middle 80% of its filled states, over all its element's atoms, and its marks are the means around their 10% and 90% points. Its count includes its share of the bonds, so a formally empty shell has one too.", "Energies are from the Fermi level, and states are counted down to −17 eV. A shell may have gaps between its marks, so its centre is a mean and needn't be a level. Weight in a distant band can pull a mark far out, and the centre too.", "Densities of states are of both spins, and are converged to about 5%, except beside narrow peaks and in dips. Those at the Fermi level are averaged over about 0.1 eV, so beside a steep edge they take in its tail.", "The rest of the states lies in shells that aren't named, such as most elements' outer s, or in no orbital, as between the atoms. Most metals' empty p shells aren't projected on, so their neighbours' counts and shares take in part of that weight.", "The empty d shell of Ca is projected on for the shares, and not for the counts.", "The d shell of Ca is wide enough to take in part of the neighbours' states, so its weight at the Fermi level can be too high."], "structure": {"cell": {"a": 7.106, "c": 4.543}, "sites": [["Ca", "3f", 0.4332, 0, 0], ["Mg", "1a", 0, 0, 0], ["Al", "3g", 0.7523, 0, 0.5], ["Ge", "2d", "1/3", "2/3", 0.5]], "relaxed_in": "r²SCAN", "starting_structure": "a calculated one from the Alexandria database"}, "values": {"filled_shells": {"Al 3p": {"electrons_per_atom": 2.6, "centre_eV": -2.79, "lower_mark_eV": -7.3, "upper_mark_eV": -0.8}, "Ge 4s": {"electrons_per_atom": 1.5, "centre_eV": -8.57, "lower_mark_eV": -9.7, "upper_mark_eV": -3.8}, "Ge 4p": {"electrons_per_atom": 3.6, "centre_eV": -2.49, "lower_mark_eV": -5.2, "upper_mark_eV": -0.9}}, "states_at_the_fermi_level_per_eV_per_atom": 0.28, "mean_states_per_eV_per_atom_in_ranges_from_the_fermi_level": {"−1.5 to 0 eV": 0.41, "−0.3 to 0 eV": 0.26, "0 to 0.3 eV": 0.36, "0 to 1.5 eV": 0.37}, "shares_at_the_fermi_level_percent": {"Al 3p": 35, "Ca 3d": 25, "Ge 4p": 20, "Ge 4s": 3, "the rest": 17}, "states_at_the_fermi_level_per_eV_per_atom_of_its_element": {"Ca 3d": 0.21, "Al 3p": 0.3, "Ge 4s": 0.032, "Ge 4p": 0.26}}, "ground_state": {"method": "r²SCAN", "program": "our DFT code", "energy_above_hull_meV_per_atom": 90, "magnetic_order": "none"}, "notes_on_the_results": {"notes": ["Within 1.5 eV of the Fermi level the density of states, per eV and atom and averaged over about 0.1 eV, is highest (0.76) at −1.45 eV. Within 1.5 eV of the Fermi level it is lowest (0.23) at −0.40 eV."]}, "run_times": {"this_property": ["Our DFT code, r²SCAN single point with density of states, 2 runs (9 atoms, 288 k-points, 1,815-point k-mesh for the density of states): 16 to 19 s each on 16 vCPUs (AMD EPYC).", "Of these, the runs added for the analysis of the shells (methods run: r²SCAN) used 5.1 vCPU-minutes.", "Of these, the runs added for the analysis of the Fermi level (methods run: r²SCAN) used 4.3 vCPU-minutes.", "A calculation may also rest on runs that weren't added for it."]}}